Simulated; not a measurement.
{"formula": "K4Ti2(O2)2F8·H2O", "space_group": "C2/c", "property": "spin–orbit splittings at the band edges", "method": {"name": "r²SCAN with spin–orbit coupling", "program": "dft", "known_error": "In our tests on 11 semiconductors with no atom heavier than tellurium, r²SCAN's split-off energies were typically 5% under the measured ones (in Carrier and Wei, arXiv:cond-mat/0403409), while its gaps are usually too narrow, and its spin splittings have had only one test against measurement (Sakano et al., arXiv:1205.3005)."}, "notes": ["The bands, and so the gap, were made self-consistent with spin–orbit coupling, with no atom moved.", "The crystal has an inversion, which with time reversal keeps every level twofold, so no band's spins are split.", "Coordinates of k are in the reciprocal axes of the conventional cell.", "The remaining notes are on the crystal's structure and ground state.", "In a wide-gap oxide of Ti, V, Nb, Ta, Mo or W, the gap in r²SCAN is typically 0 to 15% below the measured edge of absorption, by our tests."], "caution": "The crystal's structure or ground state is in some doubt; see the notes after the results.", "structure": {"cell": {"a": 17.396, "b": 6.557, "c": 12.321, "beta": 119.72}, "sites": [["K", "8f", 0.0723, 0.24, 0.1222], ["K", "8f", 0.1717, 0.2554, 0.8235], ["Ti", "8f", 0.1733, 0.3369, 0.5324], ["O", "4e", 0, 0.9783, 0.25], ["O", "8f", 0.0827, 0.3567, 0.5746], ["O", "8f", 0.1064, 0.1474, 0.5673], ["H", "8f", 0.0429, -0.0722, 0.8112], ["F", "8f", 0.0966, 0.3265, 0.3565], ["F", "8f", 0.1636, 0.3693, 0.0232], ["F", "8f", 0.2296, 0.0793, 0.514], ["F", "8f", 0.2339, 0.1384, 0.3016]], "relaxed_in": "r²SCAN", "starting_structure": "a measured one from the Crystallography Open Database"}, "values": {"r²SCAN_gap_without_the_coupling_eV": 3.18, "r²SCAN_gap_with_the_coupling_eV": 3.18, "valence_top_at": "Γ", "conduction_bottom_at": "zone-boundary point k = (1, 0, 0)", "valence_spin_splitting_meV": 0, "valence_spin_splitting_coefficient_α_eV_Å": 0, "conduction_spin_splitting_meV": 0, "conduction_spin_splitting_coefficient_α_eV_Å": 0}, "ground_state": {"method": "r²SCAN", "program": "dft", "energy_above_hull_meV_per_atom": 83, "magnetic_order": "none"}, "notes_on_the_results": {"notes": ["Without the coupling, neither edge is a threefold level that lies clear of the other bands, so no split-off energy is given.", "The remaining notes are on the crystal's structure and ground state.", "The crystal's relaxation moved far from the starting structure."]}, "run_times": {"this_property": ["r²SCAN+SOC single point with band energies (42 atoms, 24 k-points, with a search for the band edges over many further k-points): 49 s on 16 vCPUs (AMD EPYC)."]}}